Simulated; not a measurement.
{"step": "SiH3Cl* → SiH3* + Cl*", "covered_by": "(Cp)*, 7 in the cell, or 3.9 a nm²", "abbreviations": {"Cp": "cyclopentadienyl, C5H5"}, "face": "C54-TiSi₂(111)", "about": "Part of a network of reactions for the thermal atomic layer deposition of TiSi2 on itself. The slab was cut from the crystal at rev-vdW-DF2's lattice (a = 4.805, b = 8.267, c = 8.541 Å), and is 6.9 Å thick, with its lowest 42% of atoms held and Si outermost. In rev-vdW-DF2 it had the lowest surface energy of 26 endings of 9 low-index faces that aren't polar, each in its smallest cell, at chemical potentials midway between those of the film's equilibria with its two neighbouring solids. In rev-vdW-DF2's tests of this slab with Cl, CO and an adatom, a finer k-mesh than the energies' moved an energy of adsorption by up to 0.01 eV (1.1%), a wider cell (where the site was the same) by 0.006 eV (0.5%), and more held layers by 0.04 eV (3.5%), where the percentages are of those energies' mean size. The film is taken to be this form of the crystal, though it may grow in another, or be amorphous.", "method": "Plane-wave PAW DFT in our DFT code. rev-vdW-DF2 made the structures and vibrations, from starts that learned potentials proposed, and r²SCAN+rVV10, optB88-vdW and RPBE are single points on those structures. optB88-vdW is close kin to rev-vdW-DF2, so their agreement shows little. RPBE has no dispersion, so it binds large fragments too weakly, to the slab and to each other. A star marks what is adsorbed. Energies are electronic, with no zero-point energy unless they say so. PET-MAD ran with D3 dispersion. The slab is Ti32Si64, with its lowest 40 atoms held, in a cell of 1.82 nm² by 27.5 Å, with a dipole correction. Its k-mesh is 2×2 shifted for structures and 2×2 shifted for energies, which are extrapolated from a Gaussian smearing of 0.2 eV. Each energy had a search for lower electronic states. rev-vdW-DF2's also tested for a magnet, and the other methods have spin only where it found one. In a bond or a structure the slab's atoms are marked (s) and the layer's (l), and z is from the slab's highest atom under the layer alone. Atoms count as bonded within 1.22 times the sum of their covalent radii plus 0.1 Å, and hollows of different stacking aren't told apart. Wavenumbers are with the slab held still, so by the reduced mass the stretch of a bond to one of its atoms is too low, by up to about half where that atom is much the lighter. The layer is held still too, so the stretch of a heavy atom's bond to one of its light atoms can be several times too low. The layer's copies are spectators, and whatever the equation names is added to them. Every structure has that same count, which stay whole on the slab but are arranged anew, and its energy is taken against the layer alone, as its own search arranged it, which needn't be the lowest way. What is added can squeeze the spectators into the rest of a small cell, which can cost more than on a wide face at this coverage. Only a metal atom that is added, bare or in a complex, may bond to spectators, and not if one of its ligands is their like. Any other bond to one counts as another species, and so as another step. Whether such a layer would form, or last at a process's temperature, isn't tested here. Each reactant and product is at its lowest found, in a cell of its own with the whole layer. But SiH3Cl* was sought by landing the free molecule, so a lower form may lie behind a barrier. A path may pass through such a form, and the values still count from the given one.", "the_layer_alone_in_rev-vdW-DF2": {"copies_by_their_bonds": {"C to 1 Si": 6, "C to 1 Si and 1 Ti; H to 1 Ti": 1}}, "search": "The learned potential PET-MAD began 18 scans and 40 guesses with the bonds half made, tried tops in 96 further arrangements of the spectators, and refined the lowest. DFT tried 3 of its lowest paths, and a lower one may exist. Moves between sites, of the spectators too, are taken to be faster than the step.", "known_errors": ["Against 15 barriers of small molecules on Ru, Rh, Ir and NiAl, derived from measurements (three are those of functionals that match molecular beams, one of them RPBE), the mean absolute error was 0.41 eV (46% of the mean size) in rev-vdW-DF2, 0.50 (55%) in r²SCAN+rVV10, 0.35 (39%) in optB88-vdW and 0.16 (18%) in RPBE. On average rev-vdW-DF2 put the 7 from the gas 0.56 eV (77%) too low, the 5 splittings on the surface 0.29 eV (31%) too low and the 3 recombinations 0.28 eV (22%) too high. In rev-vdW-DF2, 29 differences between them of over 0.2 eV (0.87 on average) were 58% off, and 86% had the right sign. So rev-vdW-DF2 missed our pass mark (0.2 eV and 25%, with differences under 50% off and 85% right in sign). RPBE met it. Trends between faces are barely tested. No measured case had a halogen, a precursor or a large ligand, or was on Mo or a silicide.", "That check is of clean faces. Among spectators only two values were checked, water's binding among O on Ru and CO's barrier to burning among O on Rh (with 0.44 of a layer, against the measured 0.5), and the mean absolute error was 0.18 eV (20% of the mean size) in rev-vdW-DF2, 0.33 (37%) in r²SCAN+rVV10, 0.18 (21%) in optB88-vdW and 0.27 (30%) in RPBE. These are too few for a pass.", "A lower arrangement may exist. A fragment that is no step's reactant has seldom had such a start.", "Of 161 random states and tops on covered faces, a search twice as long from another seed found one lower by over 0.1 eV for 29 (18%), by 1.12 eV at most, and only a higher one for 25. It found one for 1 of the 2 that had none.", "In 14 random cases with no spin in the narrower cells, VASP's r²SCAN+rVV10 gave the saddles' heights over their two ends within 0.008 eV of this program's on average (1.0% of their mean size), and 0.04 eV at worst."], "outcome": "The top is a saddle that was converged on DFT's forces, with a negative curvature along its mode. DFT relaxations from its two sides gave the structures before and after it. Those could stop at 0.05 eV/Å, so either may be a shelf and no true minimum. It's the highest point of a path of several stages, not all of which DFT followed. The reactants are still whole on both sides of this saddle, so it only changes how they're bound. A further search went on from there towards the products, and its top lies 0.30 eV lower in rev-vdW-DF2.", "top_above_the_reactants_eV": {"covered": {"rev-vdW-DF2": 1.11, "r²SCAN+rVV10": 1.18, "optB88-vdW": 1.12, "RPBE": 1.52, "range": "0.41 eV, 33% of their mean size (0.07 eV without RPBE)"}}, "top_above_the_free_molecule_eV": {"covered": {"rev-vdW-DF2": 0.72, "r²SCAN+rVV10": 0.77, "optB88-vdW": 0.61, "RPBE": 1.73, "range": "1.12 eV, 117% of their mean size (0.16 eV without RPBE)", "signs": "agree"}, "clean": {"rev-vdW-DF2": -0.07, "r²SCAN+rVV10": -0.06, "optB88-vdW": 0.02, "RPBE": 0.63}}, "top_above_the_products_eV": {"covered": {"rev-vdW-DF2": 1.42, "r²SCAN+rVV10": 1.35, "optB88-vdW": 1.28, "RPBE": 1.23, "range": "0.19 eV, 14% of their mean size (0.14 eV without RPBE)"}, "clean": {"rev-vdW-DF2": 0.59, "r²SCAN+rVV10": 0.62, "optB88-vdW": 0.63, "RPBE": 0.59}}, "reaction_energy_eV": {"covered": {"rev-vdW-DF2": -0.31, "r²SCAN+rVV10": -0.16, "optB88-vdW": -0.16, "RPBE": 0.29, "range": "0.60 eV, 261% of their mean size (0.15 eV without RPBE)", "signs": "differ, but only by RPBE's"}}, "rise_of_the_top_from_the_clean_face_eV": {"rev-vdW-DF2": 0.79, "r²SCAN+rVV10": 0.83, "optB88-vdW": 0.59, "RPBE": 1.1, "range": "0.51 eV, 62% of their mean size (0.24 eV without RPBE)", "signs": "agree"}, "rates": {"about": "By transition-state theory, at kT/h over the highest in free energy of the top and the two sides, with no tunnelling, diffusion or count of equivalent paths. Where two fragments meet, a constant is per site, and is to be multiplied by both coverages. The adsorbate's atoms vibrate harmonically on a rigid slab, with imaginary modes and those under 50 cm⁻¹ raised to that, which understates the entropy of what is loosely bound. They leave out the layer's own vibrations and the entropy of its arrangements.", "°C": [200, 300, 400], "forward": {"rev-vdW-DF2_zero_point_change_to_the_top_eV": -0.03, "rev-vdW-DF2_prefactor_over_the_top_at_300_°C_per_s": "1.4e+11", "log10_rate_constant_per_s": {"rev-vdW-DF2": [-0.4, 1.6, 3.0], "r²SCAN+rVV10": [-1.2, 1.0, 2.5], "optB88-vdW": [-0.5, 1.5, 2.9], "RPBE": [-4.8, -2.0, -0.1], "range": [4.4, 3.6, 3.1], "range_without_RPBE": [0.8, 0.6, 0.5]}}, "backward": {"rev-vdW-DF2_zero_point_change_to_the_top_eV": 0.03, "rev-vdW-DF2_prefactor_over_the_top_at_300_°C_per_s": "3.0e+13", "log10_rate_constant_per_s": {"rev-vdW-DF2": [-2.0, 0.7, 2.7], "r²SCAN+rVV10": [-1.2, 1.4, 3.3], "optB88-vdW": [-0.5, 2.0, 3.7], "RPBE": [0.0, 2.4, 4.1], "range": [2.0, 1.7, 1.4], "range_without_RPBE": [1.5, 1.3, 1.0]}}, "from_the_gas": {"about": "Of an ideal gas that is trapped at every collision, and then either leaves or takes this step, on 15 sites a nm². It assumes a free way to where the path begins, which may be a ready hole in the layer, so the real chance may be orders of magnitude lower.", "collisions_per_site_and_s_at_10_Pa": [9900.0, 9000.0, 8300.0], "log10_chance_per_collision_if_the_way_in_is_free": {"rev-vdW-DF2": [-12.1, -10.7, -9.6], "r²SCAN+rVV10": [-12.7, -11.1, -10.0], "optB88-vdW": [-11.1, -9.8, -8.8], "RPBE": [-23.0, -19.6, -17.2], "range": [11.9, 9.8, 8.4], "range_without_RPBE": [1.6, 1.3, 1.2]}}}, "in_rev-vdW-DF2": {"apart": {"SiH3Cl*": "it lies clear of the slab", "Cl*": "Cl to 1 Si and 2 Ti", "SiH3*": "Si to 1 Si and 2 Ti; H to 1 Ti (×2)"}, "along_the_path": {"before": {"eV_against_the_top_on_the_structures_mesh": -0.94, "parting_Si1–Cl5_Å": 2.08, "bonded": "it lies clear of the slab"}, "top": {"eV_against_the_top_on_the_structures_mesh": 0.0, "parting_Si1–Cl5_Å": 2.11, "bonded": "no bond to the slab"}, "after": {"eV_against_the_top_on_the_structures_mesh": -0.45, "parting_Si1–Cl5_Å": 2.14, "bonded": "Si to 2 Si and 2 Ti; H to 1 Ti (×2); H to 1 Si"}}, "at_the_top": {"bonds_to_the_slab_Å": "none, and the nearest contact is 2.25 Å", "own_bonds_Å": {"Si1–H2": 1.5, "Si1–H3": 1.51, "Si1–H4": 1.49, "Si1–Cl5": 2.11}, "bader_charge_e": -0.18, "bader_charges_e": {"Si1": 2.56, "H2": -0.7, "H3": -0.67, "H4": -0.62, "Cl5": -0.75}, "work_function_eV": {"the_layer_alone": 4.3, "with_it": 4.34}, "wavenumbers_cm-1": "24i 75 90 131 196 427 433 664 699 721 742 858 1980 2020 2179", "to_the_nearest_spectators_Å": ["Cl5–H(l) 2.77", "Cl5–H(l) 3.00", "H4–H(l) 3.01"], "structure_Å": "Si1 0.00 0.00 1.42; H2 0.72 -0.56 0.23; H3 -1.42 0.42 1.14; H4 0.92 0.93 2.13; Cl5 -0.23 -1.65 2.72; H(l) 2.35 -2.01 1.76; H(l) -2.47 -3.03 1.27; H(l) 3.74 1.75 2.74"}}, "notes": ["Some of the clean face's values are from a cell of another width.", "The two faces' tops are bound in unlike ways, so their difference includes a change of path.", "In RPBE the reactant lies above the free molecule at this structure, so barriers and rates from that state mean little there."], "notes_on_the_results": {"doubts": ["Cl*, with the layer, moves an atom of the slab by about 1.1 Å, so it doesn't simply lie on the face as that was cut.", "SiH3*, with the layer, moves an atom of the slab by about 1.3 Å, so it doesn't simply lie on the face as that was cut.", "The top, with the layer, moves an atom of the slab by about 1.04 Å, so it doesn't simply lie on the face as that was cut."]}, "run_times": ["a search for a fragment's layers with the learned potential PET-MAD (216 atoms): 9,488 s on 16 vCPUs (AMD EPYC).", "anneals by molecular dynamics, and relaxations with a learned potential, and not DFT (166 atoms): 108 s on one shared H100.", "relaxations with a learned potential, and not DFT (166 atoms): 3 s on one shared H100.", "rev-vdW-DF2 relaxation of a slab in our DFT code, 5 runs (166 atoms): 396 to 1,688 s each on 16 vCPUs (AMD EPYC, Intel Xeon).", "rev-vdW-DF2 single point on a slab in our DFT code, with a search for lower electronic states, 4 runs (166 to 171 atoms): 188 to 390 s each on 16 vCPUs (AMD EPYC, Intel Xeon).", "a search for a fragment's poses with the learned potential PET-MAD (101 atoms): 320 s on 16 vCPUs (AMD EPYC).", "a search for a step's saddles with the learned potential PET-MAD, 3 runs (101 to 171 atoms): 1,141 to 3,884 s each on 16 vCPUs (AMD EPYC).", "a search for a fragment's poses among spectators with the learned potential PET-MAD (171 atoms): 1,046 s on 16 vCPUs (Intel Xeon).", "rev-vdW-DF2 search for a saddle and its ends in our DFT code, with the learned potential PET-MAD choosing the steps, 2 runs (171 atoms): 1,735 to 3,120 s each on 16 vCPUs (AMD EPYC).", "r²SCAN+rVV10 single point on a slab in our DFT code, with a search for lower electronic states, 2 runs (166 to 171 atoms): 170 to 461 s each on 16 vCPUs (Intel Xeon).", "optB88-vdW single point on a slab in our DFT code, with a search for lower electronic states, 2 runs (166 to 171 atoms): 49 to 63 s each on 16 vCPUs (AMD EPYC, Intel Xeon).", "RPBE single point on a slab in our DFT code, with a search for lower electronic states, 2 runs (166 to 171 atoms): 36 to 63 s each on 16 vCPUs (AMD EPYC, Intel Xeon).", "rev-vdW-DF2 force constants of an adsorbate by finite differences in our DFT code (171 atoms): 1,147 s on 16 vCPUs (Intel Xeon)."]}